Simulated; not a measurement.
{"formula": "Ag3Sn2Ge3P6", "space_group": "I-43m", "property": "point defect", "of": {"defect": "Ge vacancy"}, "method": {"name": "HSE06 supercell at one k-point, with the atoms held where r²SCAN left them after a search in PBEsol, and corrected for its size", "program": "VASP 6.6.1, with our DFT code for the band gap and the permittivities, and pydefect 0.10.1 for the correction", "known_error": "This sort of defect wasn't checked systematically, but donors' levels deeper than 0.1 eV were 0.3 eV from measured ones on average, and anion vacancies' 0.5 eV."}, "notes": ["Charges from +2 to −4 were calculated, in a supercell of 56 atoms whose images lie 10.5 Å apart. There, at one mean-value k-point, away from Γ, VASP relaxed 20 defect structures with PBEsol, and then, with r²SCAN, the best at each charge that the defect held. A relaxation stops, often at its first step in the second functional, once it is predicted to gain under 4 meV more in the first or 8 meV in the second, and that gain is counted. One that runs out of steps may have up to 50 meV left. The size correction (after Kumagai and Oba) uses a static permittivity of 19.5, from our DFT code's perturbation theory with r²SCAN. That functional gives this crystal a direct gap of only 0.35 eV, so the permittivity is a rough one, from a coarse k-mesh that avoids the points of high symmetry."], "caution": "Some of these results are doubtful; see the notes after them.", "values": {"host_band_gap_eV": 0.5, "stable_charges": [0], "further_charges_may_be_stable": true, "transition_levels": []}, "structure": {"cell": {"a": 10.541}, "sites": [["Ag", "12e", 0.1941, 0, 0], ["Sn", "8c", 0.2064, 0.2064, 0.2064], ["Ge", "12d", 0.25, 0.5, 0], ["P", "24g", 0.1253, 0.1253, 0.6341]], "relaxed_in": "r²SCAN", "starting_structure": "a measured one from the Crystallography Open Database"}, "ground_state": {"method": "r²SCAN", "program": "our DFT code", "energy_above_hull_meV_per_atom": 0, "magnetic_order": "none"}, "notes_on_the_results": {"notes": ["VASP then ran HSE06 on two of the defect's structures and on the perfect cell, with the atoms held. Those are the states that were stable in r²SCAN or might become so, and the hybrid hasn't tested any other charge. The valence-band top is the perfect cell's highest level, moved by r²SCAN's step from its k-point to the true top, and the gap of 0.5 eV is HSE06's by our DFT code. These values leave out spin–orbit coupling, which hardly changes the ground state's gap.", "The defect is neutral at every Fermi level, with no level found in the gap. No positive state was found to be stable in the gap. No negative state was found to be stable in the gap (though the crossing (0/−4) lies only 0.13 eV inside the conduction band).", "Counting from the valence-band top, the study from r²SCAN's energies, in the same gap, has no level in the gap.", "At a charge of 0, one P atom nearby moves 2.3 Å, into the empty site, and then has 3 P at 2.22 Å.", "At a charge of 0 it has in effect become P on Ge's site beside a vacancy of P. No barrier to that change was calculated, so a plain vacancy may persist, with other levels. Only the nearest neighbours are listed, so longer bonds may be left out.", "The study in r²SCAN has these doubts, which the hybrid hasn't tested. Two or more of the vacancy's holes can bond the anions around it in many ways, and the search began from few of those. In our tests on cations' vacancies a wider one lowered some states by over 1 eV, and changed the stable charges of 25 of 38, mostly by adding a positive one low in the gap. So at the charges that hold that many holes the energy may be too high, and a stable charge or a level may be missing or wrong.", "The remaining notes are on the crystal's structure and ground state.", "The ground state's band edges weren't searched for again with spin–orbit coupling, so its gap with that may be too wide.", "In r²SCAN, a gap as narrow as this crystal's is often half the real one, or less."]}, "run_times": {"this_property": ["Our DFT code, r²SCAN single point (28 atoms, 3×3×3 k-mesh): 25 s on 4 vCPUs (AMD EPYC).", "Our DFT code, HSE06 single point with band energies (28 atoms, 3×3×3 k-mesh, bands at 4 k-points): 2.5 min on 32 vCPUs (AMD EPYC).", "Our DFT code, r²SCAN single point with band energies (28 atoms, 32 k-points, bands at 4 k-points): 43 s on 4 vCPUs (AMD EPYC).", "Our DFT code, r²SCAN DFPT permittivity and Born charges with their ground state (28 atoms, 3×3×3 k-mesh): 13 min on 16 vCPUs (AMD EPYC).", "Our DFT code, r²SCAN DFPT Γ-point phonons with their ground state (28 atoms, 3×3×3 k-mesh): 43 min on 16 vCPUs (AMD EPYC).", "pydefect, finite-size charge corrections, 18 runs: 2 to 3 s each on 4 vCPUs, summing to 43 s.", "Its runs, timed or not, include those on the perfect crystal, and the semilocal search for the defect's structures."]}}